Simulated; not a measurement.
{"formula": "Na3Pb2NbS6", "space_group": "C2/m", "property": "Bader charges", "method": {"name": "r²SCAN, with Bader's analysis of the density", "program": "our DFT code", "known_error": "In our tests on over 100 crystals, our DFT code's and VASP's mean charges of an element differed by 0.01 e in the median, and by about 0.3 e at most, in perchlorates, where our DFT code's match a calculation with all the electrons."}, "notes": ["A Bader charge is not an oxidation state: in a salt it's usually smaller, and in an alloy it also counts how the atoms share the space.", "Our own script averages the atoms' charges, and gives any maximum of the density on a bond between two like atoms of a non-metal or metalloid to those atoms.", "The values leave out spin–orbit coupling."], "caution": "The crystal's structure or ground state is in some doubt; see the notes after the results.", "structure": {"cell": {"a": 7.012, "b": 12.143, "c": 6.876, "beta": 110.35}, "sites": [["Na", "2a", 0, 0, 0], ["Na", "4g", 0, 0.3295, 0], ["Pb", "4h", 0, 0.1661, 0.5], ["Nb", "2d", 0, 0.5, 0.5], ["S", "4i", 0.2862, 0, 0.7221], ["S", "8j", 0.2218, 0.3542, 0.7277]], "relaxed_in": "r²SCAN", "starting_structure": "a calculated one from the Alexandria database"}, "values": {"mean_charges_e": {"Na": 0.87, "Pb": 1.09, "Nb": 2.08, "S": -1.14}, "mean_basin_volumes_Å3": {"Na": 9.6, "Pb": 23.4, "Nb": 12.5, "S": 31.0}}, "ground_state": {"method": "r²SCAN", "program": "our DFT code", "energy_above_hull_meV_per_atom": 18, "magnetic_order": "none"}, "notes_on_the_results": {"notes": ["The remaining notes are on the crystal's structure and ground state.", "Spin–orbit coupling narrows the gap in r²SCAN little, if at all. In our tests on such compounds of Pb, Bi or Po, that gap was typically 20 to 30% narrower than HSE06's, which may itself be too wide."]}, "run_times": {"this_property": ["Our DFT code, r²SCAN single point with Bader charges (12 atoms, 135 k-points): 35 s on 4 vCPUs (Intel Xeon)."]}}